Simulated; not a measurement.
{"formula": "MgCoBO4", "space_group": "Pnma", "property": "point defect", "of": {"defect": "Al on Mg's site"}, "method": {"name": "HSE06 supercell at one k-point, with the atoms held where r²SCAN left them after a search in PBEsol, and corrected for its size", "program": "VASP 6.6.1, with our DFT code for the band gap and the permittivities, and pydefect 0.10.1 for the correction"}, "notes": ["Charges from +1 to −1 were calculated, in a supercell of 112 atoms whose images lie 10.3 Å apart. There, at one mean-value k-point, away from Γ, VASP relaxed ten defect structures with PBEsol, and then, with r²SCAN, the best at each charge that the defect held. A relaxation stops, often at its first step in the second functional, once it is predicted to gain under 4 meV more in the first or 8 meV in the second, and that gain is counted. One that runs out of steps may have up to 50 meV left. The size correction (after Kumagai and Oba) uses a static permittivity of 6.6 to 9.0 by axis.", "Only the nearest neighbours are listed, so longer bonds may be left out. The host's Co may turn high-spin beside a defect, which wasn't sought, so lower states may have been missed.", "HSE06 may make the gap of a non-magnetic compound of Co far too wide, as it does pyrite's by over 1 eV, so levels may lie nearer one edge or both than is given.", "The remaining notes are on the crystal's structure and ground state.", "The gap in r²SCAN is typically 20 to 30% too narrow, by our tests."], "caution": "Some of these results are doubtful; see the notes after them.", "structure": {"cell": {"a": 9.837, "b": 5.682, "c": 4.319}, "sites": [["Mg", "4c", 0.2264, 0.25, 0.4898], ["Co", "4a", 0, 0, 0], ["B", "4c", 0.414, 0.25, 0.9151], ["O", "4c", 0.0532, 0.25, 0.7426], ["O", "4c", 0.4173, 0.25, 0.2526], ["O", "8d", 0.1501, 0.5398, 0.2782]], "relaxed_in": "r²SCAN", "starting_structure": "a guess, made by putting other elements into another crystal's structure, and relaxing or resizing it with learned potentials"}, "values": {"host_band_gap_eV": 4.4, "stable_charges": [1, 0], "transition_levels": [{"charges": "+1/0", "above_valence_band_eV": 3.21, "below_conduction_band_eV": 1.19}]}, "ground_state": {"method": "r²SCAN", "program": "our DFT code", "energy_above_hull_meV_per_atom": 0, "magnetic_order": "none"}, "notes_on_the_results": {"notes": ["VASP then ran HSE06 on two of the defect's structures and on the perfect cell, with the atoms held. Those are the states that were stable in r²SCAN or might become so, and the hybrid hasn't tested any other charge. The valence-band top is the perfect cell's highest level, moved by r²SCAN's step from its k-point to the true top, and the gap of 4.4 eV is HSE06's by our DFT code.", "As the Fermi level rises through the gap, the defect's charge goes from +1 to 0. (+1/0) lies 3.21 eV above the valence-band top and 1.19 eV below the conduction-band bottom. No negative state was found to be stable in the gap.", "Counting from the valence-band top, the study from r²SCAN's energies, in the same gap, has (+1/0) at 3.26 eV.", "At a charge of +1, it has 6 O at 1.90 to 2.05 Å, where Mg had 6 O at 2.02 to 2.14 Å. At a charge of 0, with one unpaired electron and 89% of the atoms' spin on one Co, it has 6 O at 1.92 to 1.97 Å, where Mg had 6 O at 2.02 to 2.14 Å.", "At a charge of 0, HSE06 leaves a force of 1.7 eV/Å, net of any in the perfect cell, on an atom, so that state might gain up to some tenths of an eV by relaxing.", "At a charge of −1 the extra electrons spread widely from each of the search's usual starting structures that settled in PBEsol, whose conduction band lies too low. So four distorted starting structures were relaxed again at a k-point where that band lies 0.16 eV higher. None gave a settled structure with those electrons localised in the gap. A DX centre isn't ruled out."], "on_the_method": {"known_error": "Twenty donors' levels were 0.13 eV from measured ones on average, but the eight deeper than 0.1 eV were 0.3 off and the worst 1.2."}}, "run_times": {"this_property": ["Our DFT code, r²SCAN single point (28 atoms, 40 k-points): 10 s on 4 vCPUs (Intel Xeon).", "Our DFT code, HSE06 single point with band energies (28 atoms, 48 k-points, bands at 2 k-points): 2.0 min on 16 vCPUs (Intel Xeon).", "Our DFT code, r²SCAN single point with band energies (28 atoms, 105 k-points, bands at 4 k-points): 15 s on 4 vCPUs (Intel Xeon).", "Our DFT code, r²SCAN DFPT Γ-point phonons, permittivity and Born charges with their ground state (28 atoms, 60 k-points, further k-points of its own for the field's response): 1.7 min on 16 vCPUs (Intel Xeon).", "pydefect, finite-size charge corrections, 10 runs: 2 to 3 s each on 4 vCPUs (AMD EPYC), summing to 23 s.", "Its runs, timed or not, include those on the perfect crystal, and the semilocal search for the defect's structures."]}}